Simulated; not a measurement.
{"material": "amorphous Si₅₁Ca₄₉ oxynitride with 39% N", "family": "silicate glasses and oxynitrides", "design": {"base": "Si", "second": "Ca", "second_percent": 49, "third": null, "third_percent": 0, "fourth": null, "fourth_percent": 0, "nitrogen": 39}, "nominal_atomic_percent": {"Ca": 21.65, "N": 21.77, "O": 34.05, "Si": 22.53}, "method": "One cell of this glass, which learned potentials quenched from the melt and DFT then relaxed. One cell's values scatter about the glass's. Springs kept the hot anions from pairing. So fast a quench leaves more disorder than a real glass has, and the composition may really crystallise or unmix. VASP then calculated the cells in r²SCAN+rVV10 at one k-point, without spin. A cell counts as relaxed if no force is over 0.15 eV/Å. A learned potential proposes how the ions follow a strain or a field, and directions in which it slides are pinned. That can leave one cell's modulus a fifth too high. The moduli are Voigt's averages, an upper bound. Neighbours are counted within 1.32 times the cation's usual distance to its three nearest anions, and their means are over the cations. The mean bond length averages each kind of bond's median. The formation energy is from the elements' crystals and molecules, whose runs had their own cutoff and k-meshes, with no correction. The electrons' responses are plain r²SCAN's. The spectrum is of independent electrons on a finer mesh, with the empty bands raised by HSE06's shift. Tauc's line is fitted where α is 30,000 to 200,000 per cm, and no gap is given where it ends well below the cells' lowest transitions. The index is at 633 nm, from ε∞ in a finite field, with that spectrum's dispersion.", "check_against_measurements": {"summary": "Against measurements on dense films and bulk glasses of oxides and oxynitrides, this method's mean error, and its root-mean-square error in a change, were: density 1% low and 5% (45 cases); Young's modulus 18% low and 21% (29 cases); index 1% high and 3% (34 cases); dielectric constant κ 3% low and 37% (76 cases); Tauc gap 13% low and 23% (31 cases, and 1 with no value). Over amorphous materials of all sorts, they were 1% high and 2% for 50 bond lengths, and 1% high and 13% for 53 coordination numbers. No formation energy or thermal conductivity was compared.", "properties": {"density": {"bar": "met", "least_change_taken_as_resolved": "12%"}, "Young's modulus": {"bar": "missed, with an error in a change of 21% (23% among films), against a bar of 11% and 64% for predicting no change", "least_change_taken_as_resolved": "26%"}, "refractive index": {"bar": "missed, with an error in a change of 4.1% among films, against a bar of 3.5% and 19% for predicting no change", "least_change_taken_as_resolved": "7%"}, "dielectric constant κ": {"bar": "missed, with an error in a change of 37% (45% among films), against a bar of 15% and 90% for predicting no change", "least_change_taken_as_resolved": "45%"}, "Tauc gap": {"bar": "missed, with an error in a change of 23%, against a bar of 9% and 39% for predicting no change", "least_change_taken_as_resolved": "26%"}, "mean bond length": {"bar": "missed, with an error in a change of 2.7% among films, against a bar of 2% and 22% for predicting no change", "least_change_taken_as_resolved": "4%"}, "mean coordination number": {"bar": "missed, with an error in a change of 13% (15% among films), against a bar of 10% and 69% for predicting no change", "least_change_taken_as_resolved": "17%"}}}, "atoms_in_the_cell": {"Ca": 22, "N": 22, "O": 35, "Si": 23}, "density_g_per_cm3": 2.931, "mean_coordination": 4.911, "mean_bond_length_angstrom": 2.111, "formation_energy_ev_per_atom": -2.422, "static_dielectric_constant": 11.604, "refractive_index": 1.836, "tauc_gap_ev": 4.604, "electronic_dielectric_constant": 3.277, "hse06_gap_between_levels_at_gamma_ev": 3.893, "failures": ["It gave no elastic constants. They came out unstable, which this method's noise can cause."], "structure_from_the_learned_potential": {"cubic_cell_side_angstrom": 11.077, "positions_angstrom": {"Ca": [[7.678, 10.576, 0.159], [4.584, 10.23, 8.761], [1.922, 7.994, 3.1], [1.5, 2.19, 2.299], [1.73, 8.373, 6.386], [4.251, 7.808, 0.631], [6.082, 0.839, 5.85], [1.852, 10.381, 10.69], [10.049, 7.841, 5.533], [8.361, 7.097, 10.426], [1.286, 2.699, 9.62], [3.513, 4.744, 6.577], [6.778, 4.865, 1.343], [5.528, 1.764, 2.895], [0.333, 2.444, 6.214], [6.239, 9.842, 3.339], [8.903, 0.971, 8.499], [8.851, 10.721, 5.616], [10.455, 4.934, 1.397], [5.708, 2.671, 8.873], [6.994, 6.8, 6.249], [9.209, 1.998, 3.64]], "N": [[2.296, 0.195, 8.496], [10.42, 9.704, 3.934], [7.629, 9.065, 9.498], [0.966, 4.723, 6.283], [8.264, 8.94, 2.2], [8.212, 4.775, 5.876], [2.374, 4.165, 1.194], [3.768, 1.677, 0.718], [9.125, 1.963, 6.065], [4.577, 0.251, 4.182], [3.734, 6.542, 2.761], [10.501, 4.608, 3.917], [8.503, 6.758, 4.178], [0.287, 10.416, 6.348], [8.02, 3.245, 8.331], [2.07, 8.337, 8.945], [5.241, 8.073, 4.789], [3.646, 7.12, 7.019], [10.713, 4.346, 8.737], [4.688, 3.901, 2.278], [10.998, 7.099, 7.674], [5.48, 5.37, 4.803]], "O": [[9.078, 1.29, 10.654], [10.223, 2.7, 1.655], [8.533, 6.289, 1.509], [5.908, 0.048, 1.496], [7.322, 10.854, 7.377], [6.313, 7.063, 2.573], [5.807, 8.676, 7.418], [2.739, 2.872, 7.848], [0.964, 6.891, 4.732], [9.496, 0.261, 1.87], [7.451, 0.535, 4.075], [4.679, 1.13, 7.577], [3.967, 6.605, 9.805], [4.101, 10.074, 11.005], [8.296, 8.602, 6.706], [0.625, 1.117, 0.35], [0.323, 6.846, 1.881], [2.204, 4.563, 3.891], [8.728, 4.61, 10.638], [6.241, 6.171, 10.671], [4.729, 4.025, 10.58], [5.815, 0.747, 10.102], [10.81, 9.352, 1.182], [10.869, 7.558, 10.393], [7.712, 4.059, 3.549], [11.02, 9.784, 8.923], [11.064, 1.311, 8.243], [5.384, 4.937, 8.263], [2.041, 10.086, 4.326], [3.688, 9.74, 6.3], [2.615, 1.064, 5.926], [2.039, 8.392, 0.787], [6.496, 3.029, 5.918], [0.41, 1.173, 4.139], [2.039, 5.563, 8.524]], "Si": [[0.49, 10.705, 4.673], [0.69, 10.945, 7.932], [2.925, 6.961, 8.568], [7.382, 9.29, 7.893], [3.872, 3.366, 0.838], [0.39, 8.145, 8.931], [3.075, 1.337, 7.511], [4.847, 0.424, 0.306], [0.843, 5.238, 4.689], [3.328, 10.886, 5.08], [3.239, 4.892, 2.565], [5.143, 5.445, 9.752], [4.596, 8.323, 6.306], [8.984, 5.146, 4.342], [9.168, 4.064, 9.218], [8.202, 3.191, 6.627], [8.024, 7.326, 2.652], [5.126, 6.708, 3.77], [10.143, 1.349, 0.762], [6.724, 4.32, 4.917], [0.518, 5.454, 7.753], [0.478, 7.948, 0.766], [9.735, 9.759, 2.394]]}}, "structure_relaxed_by_dft": {"cubic_cell_side_angstrom": 11.072, "positions_angstrom": {"Ca": [[7.668, 10.588, 0.153], [4.594, 10.222, 8.762], [1.925, 7.994, 3.112], [1.491, 2.209, 2.296], [1.724, 8.365, 6.39], [4.258, 7.801, 0.629], [6.089, 0.831, 5.848], [1.865, 10.378, 10.694], [10.039, 7.835, 5.542], [8.364, 7.111, 10.446], [1.316, 2.707, 9.623], [3.501, 4.742, 6.566], [6.793, 4.846, 1.322], [5.532, 1.776, 2.895], [0.333, 2.441, 6.22], [6.229, 9.843, 3.32], [8.911, 0.974, 8.488], [8.847, 10.711, 5.62], [10.454, 4.932, 1.374], [5.69, 2.671, 8.828], [6.961, 6.788, 6.274], [9.205, 2.002, 3.647]], "N": [[2.3, 0.184, 8.492], [10.394, 9.705, 3.939], [7.6, 9.061, 9.51], [0.972, 4.714, 6.278], [8.248, 8.941, 2.192], [8.204, 4.772, 5.872], [2.362, 4.173, 1.171], [3.738, 1.679, 0.691], [9.124, 1.954, 6.067], [4.572, 0.262, 4.175], [3.728, 6.541, 2.763], [10.491, 4.608, 3.917], [8.484, 6.764, 4.188], [0.271, 10.398, 6.354], [8.014, 3.239, 8.33], [2.069, 8.329, 8.934], [5.244, 8.074, 4.784], [3.644, 7.115, 7.006], [10.718, 4.324, 8.739], [4.68, 3.903, 2.263], [10.99, 7.083, 7.674], [5.472, 5.369, 4.809]], "O": [[9.066, 1.328, 10.645], [10.227, 2.703, 1.665], [8.537, 6.277, 1.524], [5.911, 0.085, 1.491], [7.334, 10.844, 7.377], [6.309, 7.056, 2.57], [5.798, 8.683, 7.411], [2.777, 2.868, 7.862], [0.964, 6.89, 4.736], [9.484, 0.262, 1.857], [7.453, 0.524, 4.072], [4.682, 1.099, 7.56], [3.97, 6.599, 9.797], [4.111, 10.072, 11.002], [8.286, 8.582, 6.712], [0.626, 1.114, 0.344], [0.339, 6.83, 1.895], [2.196, 4.556, 3.879], [8.727, 4.609, 10.643], [6.252, 6.178, 10.667], [4.748, 4.022, 10.564], [5.811, 0.77, 10.09], [10.812, 9.337, 1.201], [10.869, 7.548, 10.399], [7.701, 4.056, 3.542], [11.019, 9.775, 8.928], [11.071, 1.313, 8.246], [5.404, 4.953, 8.242], [2.027, 10.079, 4.329], [3.67, 9.733, 6.288], [2.598, 1.064, 5.927], [2.05, 8.39, 0.79], [6.487, 3.021, 5.92], [0.403, 1.175, 4.142], [2.045, 5.552, 8.515]], "Si": [[0.478, 10.7, 4.678], [0.692, 10.935, 7.934], [2.929, 6.953, 8.559], [7.374, 9.278, 7.9], [3.861, 3.369, 0.822], [0.391, 8.132, 8.93], [3.078, 1.323, 7.509], [4.839, 0.443, 0.299], [0.839, 5.232, 4.685], [3.317, 10.884, 5.074], [3.231, 4.895, 2.55], [5.156, 5.449, 9.741], [4.591, 8.322, 6.299], [8.977, 5.153, 4.338], [9.169, 4.047, 9.225], [8.202, 3.19, 6.626], [8.016, 7.325, 2.655], [5.121, 6.703, 3.768], [10.139, 1.356, 0.761], [6.719, 4.322, 4.926], [0.519, 5.44, 7.752], [0.49, 7.936, 0.777], [9.72, 9.756, 2.392]]}}, "run_times": ["melt and quench on the learned potential PET-MAD-S 1.6 (with VASP's single points, to correct its pressure), 6 runs (99 to 102 atoms): 7,090 to 7,543 s each on 4 vCPUs (AMD EPYC).", "r²SCAN+rVV10 relaxation in VASP, 6 runs (99 to 102 atoms): 293 to 1,374 s each on 16 vCPUs (AMD EPYC, Intel Xeon).", "r²SCAN response to a field in VASP, 4 runs (99 to 102 atoms): 1,047 to 1,591 s each on 16 vCPUs (AMD EPYC, Intel Xeon).", "r²SCAN+rVV10 force constants in VASP, 4 runs (99 to 102 atoms): 675 to 1,406 s each on 16 vCPUs (AMD EPYC).", "r²SCAN+rVV10 elastic constants in VASP, 3 runs (99 to 102 atoms): 893 to 1,222 s each on 16 vCPUs (AMD EPYC, Intel Xeon).", "HSE06 levels in VASP, 4 runs (99 to 102 atoms): 169 to 337 s each on 16 vCPUs (AMD EPYC, Intel Xeon).", "r²SCAN optical spectrum in VASP, 4 runs (99 to 102 atoms): 598 to 802 s each on 16 vCPUs (AMD EPYC, Intel Xeon).", "r²SCAN+rVV10 elastic constants in VASP, with no result, 3 runs: 1,051 to 1,440 s each on 16 vCPUs (AMD EPYC, Intel Xeon)."]}